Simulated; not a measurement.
{"formula": "Li2SiO3", "space_group": "Cmc2_1", "property": "relaxed structure and ground state", "method": {"name": "MS2", "program": "VASP 6.6.1", "in_general": "The crystal is relaxed with density functional theory in VASP, a plane-wave PAW code, using MS2, a meta-GGA functional, with spin. DFT starts from a learned potential's guess (PET-MAD or PET-OMat) where that lies near the starting structure, and from the starting structure too where the guess goes far. A few collinear magnetic orders are tried wherever a moment survives, and the relaxation keeps the starting symmetry unless such an order lowers it. All this is at 0 K, for perfectly ordered crystals, without zero-point energy, spin–orbit coupling, a Hubbard U or long-range dispersion forces. VASP gives the energies, forces and stresses, and our own optimiser moves the atoms and the cell, with the stress corrected for the finite cutoff. In our tests, runs on one structure settled in states up to 0.17 eV per atom apart, and volumes were up to 8% too small."}, "structure": {"cell": {"a": 9.338, "b": 5.356, "c": 4.66}, "sites": [["Li", "8b", 0.1738, 0.1558, 0], ["Si", "4a", 0, 0.3284, 0.4948], ["O", "4a", 0, 0.3829, 0.8506], ["O", "8b", 0.1456, 0.1903, 0.4116]], "relaxed_in": "MS2", "starting_structure": "a measured one from the Crystallography Open Database", "before_relaxation": {"space_group": "Cmc2_1", "cell": {"a": 9.394, "b": 5.404, "c": 4.649}, "sites": [["Li", "8b", 0.1737, 0.1551, 0], ["Si", "4a", 0, 0.3297, 0.4936], ["O", "4a", 0, 0.3857, 0.8485], ["O", "8b", 0.1446, 0.1923, 0.4132]]}}, "values": {"volume_Å3_per_atom": 9.71, "density_g_per_cm3": 2.56, "formation_energy_eV_per_atom": -2.587, "band_gap_eV": 5.74, "least_direct_gap_eV": 6.05, "magnetic_order": "none"}, "measured": ["Measured at 298 K: a = 9.394 Å, b = 5.404 Å and c = 4.649 Å (Arima et al., Journal of the Ceramic Society of Japan, 2023; COD 1572506). The relaxed volume is 1.2% smaller. In the measured cell, the relaxed fractional coordinates put every atom within 0.02 Å of its measured place."], "notes_on_the_results": {"notes": ["Relaxed Li₂SiO₃: space group Cmc2_1, 12 atoms in the primitive cell, 9.71 Å³ per atom, 2.56 g/cm³", "Neighbours: Li has 4 O (2 at 1.92, 1 at 1.95 and 1 at 2.14 Å) [LiO₄ tetrahedron, uneven bonds, angles 99 to 119°; 1 more O at 2.76 Å]. Si has 4 O (2 at 1.60, 1 at 1.68 and 1 at 1.69 Å) [SiO₄ tetrahedron, angles 103 to 117°]. O1 has 2 Si at 1.68 and 1.69 Å (123° apart) and 2 Li at 2.14 Å. O2 has 1 Si at 1.60 Å and 3 Li (2 at 1.92 and 1 at 1.95 Å). The shortest Li–Li distance is 2.87 Å, Li–Si 2.97 Å and Si–Si 2.97 Å.", "Formation energy: −2.587 eV per atom, from bcc Li (space group Im-3m), Si (space group Fd-3m) and O₂ molecules.", "Magnetism: no moments survive from a start with parallel spins.", "Band gap (MS2): 5.74 eV, indirect, from the zone-boundary point k = (0, 0, 0.5) to Γ. The least direct gap is 6.05 eV, at Γ. Here k is in the reciprocal axes of the conventional cell."]}, "run_times": {"this_calculation": ["VASP, MS2 single point, 2 runs (12 atoms): 1.8 min (48 k-points, spin-polarised, light settings) and 2.4 min (200 k-points) on 4 vCPUs (AMD EPYC).", "The learned potential PET-OMat, finite-difference Hessian to precondition DFT's relaxation (12 atoms): 12 s on 4 vCPUs (AMD EPYC).", "VASP, MS2 relaxation (12 atoms, 48 k-points, 3 steps): 2.1 min on 4 vCPUs (AMD EPYC).", "VASP, MS2 single point with band energies (12 atoms, 96 k-points, bands at 137 k-points): 7.0 min on 4 vCPUs (AMD EPYC).", "Together these used 54 vCPU-minutes."]}}